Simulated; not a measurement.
{"formula": "Ti2CS", "space_group": "P6_3/mmc", "property": "surface energy and work function", "of": {"face": "(1 0 -1 0)", "termination": "S (out of Ti2S), with 2 Ti (out of Ti2S) at 0.92 Å and 2 C at 1.85 Å beneath it as cut"}, "method": {"name": "r²SCAN on a slab", "program": "dft", "known_error": "In our r²SCAN tests, work functions were 0.2 eV too low on average and up to 0.7 (37 faces of 16 crystals), and five elements' mean surface energies within 21% of measurement; compounds' are untested."}, "notes": ["The surface stress is rough: in our test on one face of a metal, it went from 0.8 to 1.9 N/m with the mesh and the thickness.", "The cut isn't flat, but goes round some atoms.", "The cut breaks 33.4 Ti–Ti (2.89 to 3.20 Å), 11.1 Ti–C (2.16 Å) and 11.1 Ti–S (2.51 Å) bonds per nm², for the two new faces together.", "The slab is bare and stoichiometric. A learned potential (PET-OMat) chose its cut and starting positions, from which r²SCAN relaxed it. A reconstruction may have been missed, and no other thickness was tried."], "structure": {"cell": {"a": 3.203, "c": 11.222}, "sites": [["Ti", "4f", "1/3", "2/3", 0.599], ["C", "2a", 0, 0, 0], ["S", "2c", "1/3", "2/3", 0.25]], "relaxed_in": "r²SCAN", "starting_structure": "a measured one from the Crystallography Open Database", "slab": {"atoms": 32, "thickness_A": 11.1, "surface_cell": {"a": 3.2, "b": 11.22, "gamma": 90.0}}}, "values": {"surface_energy_J_per_m2": 1.79, "work_function_eV": 3.95, "tensile_surface_stress_averaged_over_directions_N_per_m": 0.7, "outer_atoms_move_out_from_slab_middle_A": {"S": 0.07}}, "ground_state": {"method": "r²SCAN", "program": "dft", "energy_above_hull_meV_per_atom": 0, "magnetic_order": "none"}, "run_times": {"this_property": ["The learned potential PET-OMat, first guess at the structure, which DFT may not use (8 atoms): 12 s on 4 vCPUs (AMD EPYC).", "The learned potential PET-OMat, screening and relaxations of candidate slabs, 3 runs (at most 112 atoms): from 46 s (1 face) to 3.7 min (13 faces) on 16 vCPUs, summing to 5.3 min.", "r²SCAN relaxation in a fixed cell (32 atoms, 48 k-points, cell with vacuum, 5 steps): 20 s on 16 vCPUs (AMD EPYC).", "r²SCAN relaxation in a fixed cell (16 atoms, 84 k-points, cell with vacuum, 5 steps): 89 s on 4 vCPUs (Intel Xeon Platinum 8124M).", "r²SCAN relaxation in a fixed cell (32 atoms, 48 k-points, cell with vacuum, 6 steps): 7 s on one H100 GPU.", "r²SCAN single point (32 atoms, 85 k-points, cell with vacuum): 16 s on 16 vCPUs (AMD EPYC).", "r²SCAN single point, 5 runs: from 52 s (8 atoms, 2,040 k-points) to 10 min (32 atoms, 85 k-points, cell with vacuum) on 4 vCPUs (Intel Xeon), summing to 16 min.", "Together these used 2.8 vCPU-hours and 7 s of an H100.", "These runs were for 3 cuts of its faces together."]}}